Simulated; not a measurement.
{"formula": "Cs4Pr3DyS8", "space_group": "R-3m", "property": "band gap", "method": {"name": "HSE06, without phonons or spin–orbit coupling", "program": "our DFT code", "known_error": "In our tests on six semiconductors with 4f electrons in the core, HSE06's gap was narrower than the measured one, mostly an edge of absorption, by 0.35 eV on average and by up to 0.6."}, "notes": ["Whether the gap is direct is left open, since the calculated cell is nearly 4 copies of a smaller one, whose bands it folds together.", "Real 4f levels can lie within the gap, and absorb light below it.", "The remaining notes are on the crystal's structure and ground state.", "Pr and Dy are calculated as trivalent, with their 4f electrons held in the core, so those moments and levels are left out. Their PAW files are pslibrary's, regenerated with an added f projector that was set by agreement with VASP."], "structure": {"cell": {"a": 8.391, "c": 24.164}, "sites": [["Cs", "3a", 0, 0, 0], ["Cs", "9e", 0.5, 0, 0], ["Pr", "9d", 0.5, 0, 0.5], ["Dy", "3b", 0, 0, 0.5], ["S", "6c", 0, 0, 0.2304], ["S", "18h", 0.1617, 0.8383, 0.5624]], "relaxed_in": "r²SCAN+rVV10", "starting_structure": "a calculated one from the Alexandria database"}, "values": {"band_gap_eV": 2.97, "gap_type": null, "least_direct_gap_eV": null}, "ground_state": {"method": "r²SCAN+rVV10", "program": "our DFT code", "energy_above_hull_meV_per_atom": 8, "band_gap_eV": 2.38, "magnetic_order_without_4f_moments": "none"}, "run_times": {"this_property": ["Our DFT code, HSE06 single point with band energies (16 atoms, 25 k-points, bands at 3 k-points): 3.1 min on 16 vCPUs (Intel Xeon)."]}}